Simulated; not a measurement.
{"material": "amorphous Nb₀.₉Hf₀.₁O₂.₁N₀.₂₃ on InAs", "family": "amorphous insulators on silicon, germanium and other cubic channels", "design": {"channel": "InAs", "host": "Nb", "guest": "Hf", "share": 0.1, "nitrogen": 0.1}, "what": "one periodic stack of amorphous Nb₀.₉Hf₀.₁O₂.₁N₀.₂₃ and InAs(001), with two interfaces", "formula": "Hf5In48Nb42As40N12O109", "method": "A stack is periodic, with two abrupt interfaces on InAs(001), and has no native oxide, interlayer, hydrogen or fixed charge. Both of the channel's faces end in In. The insulator has just enough extra anions to take the electrons of the faces' cut bonds. The insulator was melted and quenched between the faces by the learned potential PET-MAD, with every mass set to 25 u, under restraints that keep the channel whole, its back bonds free of anions, the anions apart and the film unpolarised. Then r²SCAN relaxed it for up to about eight steps at one k-point, with the channel's inner planes held, and lined up the two sides by the potentials at their atoms. The insulator's edges are medians over 6 cells of the glass alone, which PET-MAD quenched and r²SCAN relaxed. They are from PBE0 with 1/ε∞ of exact exchange, in one snapshot of PET-MAD's zero-point and 300 K vibrations. The channel's edges are HSE06's at r²SCAN's lattice, with the valence edge raised as spin–orbit coupling raises r²SCAN's. The code is our DFT code, but for the channel's lattice and spin–orbit shift and the glass's ε∞, which are VASP's.", "check_against_measurements": {"summary": "This method failed its check, against internal photoemission from one group on 12 channels and photoemission from seven groups on silicon. Between channels, a change in the insulator's conduction edge over the channel's valence edge was 0.68 eV off (root mean square), where 0.5 was allowed and predicting no change gives 0.70. A change of insulator was 0.69 eV off for electrons, against 0.64, and 0.87 for holes, against 0.92. Without silica, both were about twice as far off as predicting no change. Against internal photoemission, the conduction edges of insulators other than silica lay 0.5 eV too low on silicon, on average, and 0.5 eV too high on germanium. Barriers for holes were 0.7 eV too high on average, and Al₂O₃'s and HfO₂'s on silicon 0.9 to 2.3 eV too high. Nine of the alloy channels weren't compared, SiGe among them. The channel's gap, which the barrier for electrons subtracts, is unchecked, as are the density, the permittivity and the bonds.", "properties": {}}, "caveats": ["The potential feels no long-range field, and it sets where the ions near the interface end up, and so the interface's dipole. Melting eight pairs again in r²SCAN moved their mean barriers by up to 0.7 eV, and the standard errors leave that out.", "A stack has a gap if r²SCAN gives it over 0.3 eV at its one k-point. The others are averaged in, and the mean is unsound if they are the majority.", "By our own rule, a cell is partly crystallised if its cations' strongest Bragg peak is over half a perfect crystal's. Glassy ones have 0.15 to 0.4 of it, and some lie between.", "The hybrid's gaps of these glasses can miss those of real films by about 2 eV either way. Silica's is 9.9 eV against a measured 8.9 (Afanas'ev and Stesmans, 2000)."], "this_stack": {"electron_barrier_ev": 2.162, "hole_barrier_ev": 2.08, "r2scan_gap_at_one_k_point_ev": 0.152}, "mean_of_all_stacks": {"electron_barrier_ev": 1.987, "hole_barrier_ev": 2.255, "percent_with_a_gap": 90.0}, "partly_crystallised": false, "strongest_bragg_peak_of_the_cations": 0.183, "mean_atom_of_the_channel_faces": {"bonds_to_insulator_anions": 2.625, "bonds_to_insulator_cations": 0.125, "bonds_along_the_face": 0.125, "share_with_under_four_bonds": 0.0}, "largest_force_left_ev_angstrom": 0.271, "quench_ps": 13.8, "structure_from_learned_potential": {"lattice_angstrom": [[12.219, 0.0, 0.0], [0.0, 12.219, 0.0], [0.0, 0.0, 36.246]], "sites_fractional": [["In", 0.9674, 0.9633, 0.4233], ["In", 0.2449, 0.2519, 0.4208], ["In", 0.9688, 0.4852, 0.4173], ["In", 0.2664, 0.7654, 0.425], ["In", 0.5006, 0.999, 0.4218], ["In", 0.7325, 0.2512, 0.4185], ["In", 0.4923, 0.5127, 0.4221], ["In", 0.816, 0.7831, 0.4205], ["As", 0.1231, 0.3801, 0.38], ["As", 0.3699, 0.1219, 0.3807], ["As", 0.1253, 0.873, 0.3823], ["As", 0.372, 0.6341, 0.3783], ["As", 0.6096, 0.3788, 0.3778], ["As", 0.8757, 0.1247, 0.3828], ["As", 0.6343, 0.8721, 0.3833], ["As", 0.8605, 0.6211, 0.374], ["In", 0.9996, 0.2474, 0.3387], ["In", 0.2456, 0.9966, 0.338], ["In", 0.0004, 0.7453, 0.3383], ["In", 0.2504, 0.5031, 0.3374], ["In", 0.4949, 0.2457, 0.3371], ["In", 0.7495, 0.0005, 0.339], ["In", 0.5068, 0.7549, 0.3386], ["In", 0.7391, 0.4926, 0.3353], ["As", 0.125, 0.125, 0.295], ["As", 0.375, 0.375, 0.295], ["As", 0.125, 0.625, 0.295], ["As", 0.375, 0.875, 0.295], ["As", 0.625, 0.125, 0.295], ["As", 0.875, 0.375, 0.295], ["As", 0.625, 0.625, 0.295], ["As", 0.875, 0.875, 0.295], ["In", 0.0, 0.0, 0.2528], ["In", 0.25, 0.25, 0.2528], ["In", 0.0, 0.5, 0.2528], ["In", 0.25, 0.75, 0.2528], ["In", 0.5, 0.0, 0.2528], ["In", 0.75, 0.25, 0.2528], ["In", 0.5, 0.5, 0.2528], ["In", 0.75, 0.75, 0.2528], ["As", 0.125, 0.375, 0.2107], ["As", 0.375, 0.125, 0.2107], ["As", 0.125, 0.875, 0.2107], ["As", 0.375, 0.625, 0.2107], ["As", 0.625, 0.375, 0.2107], ["As", 0.875, 0.125, 0.2107], ["As", 0.625, 0.875, 0.2107], ["As", 0.875, 0.625, 0.2107], ["In", 0.0, 0.25, 0.1686], ["In", 0.25, 0.0, 0.1686], ["In", 0.0, 0.75, 0.1686], ["In", 0.25, 0.5, 0.1686], ["In", 0.5, 0.25, 0.1686], ["In", 0.75, 0.0, 0.1686], ["In", 0.5, 0.75, 0.1686], ["In", 0.75, 0.5, 0.1686], ["As", 0.125, 0.125, 0.1264], ["As", 0.375, 0.375, 0.1264], ["As", 0.125, 0.625, 0.1264], ["As", 0.375, 0.875, 0.1264], ["As", 0.625, 0.125, 0.1264], ["As", 0.875, 0.375, 0.1264], ["As", 0.625, 0.625, 0.1264], ["As", 0.875, 0.875, 0.1264], ["In", 0.9921, 0.0026, 0.0822], ["In", 0.2453, 0.256, 0.0869], ["In", 0.9944, 0.5041, 0.0835], ["In", 0.2394, 0.7593, 0.0862], ["In", 0.4977, 0.0059, 0.0855], ["In", 0.75, 0.2503, 0.0836], ["In", 0.4943, 0.5113, 0.0826], ["In", 0.7479, 0.7493, 0.0826], ["As", 0.1291, 0.3818, 0.0452], ["As", 0.3829, 0.1475, 0.0452], ["As", 0.1197, 0.8763, 0.0401], ["As", 0.356, 0.6392, 0.043], ["As", 0.6414, 0.3927, 0.0425], ["As", 0.8644, 0.1244, 0.0378], ["As", 0.6115, 0.8776, 0.0423], ["As", 0.864, 0.6195, 0.0379], ["In", 0.0135, 0.2464, 0.0025], ["In", 0.2535, 0.0217, 0.0085], ["In", 0.0092, 0.7279, 0.9993], ["In", 0.2422, 0.5098, 0.9961], ["In", 0.482, 0.3091, 0.0065], ["In", 0.716, 0.0088, 0.9967], ["In", 0.4518, 0.7901, 0.0017], ["In", 0.7646, 0.4826, 0.9859], ["Nb", 0.611, 0.1346, 0.4919], ["O", 0.1591, 0.8538, 0.845], ["Nb", 0.9055, 0.6173, 0.8916], ["O", 0.6798, 0.3989, 0.7704], ["O", 0.7356, 0.4995, 0.4995], ["O", 0.8754, 0.0326, 0.6088], ["O", 0.1102, 0.2913, 0.5235], ["O", 0.7416, 0.1896, 0.6322], ["Nb", 0.0527, 0.4306, 0.5331], ["O", 0.5027, 0.8635, 0.5467], ["O", 0.9151, 0.8103, 0.9596], ["Hf", 0.2992, 0.9341, 0.9217], ["Nb", 0.099, 0.9254, 0.5198], ["Nb", 0.0016, 0.5642, 0.7977], ["Nb", 0.3038, 0.5866, 0.5017], ["O", 0.9183, 0.2185, 0.4881], ["O", 0.9843, 0.935, 0.8089], ["Nb", 0.0503, 0.1673, 0.4962], ["Nb", 0.6091, 0.2548, 0.6512], ["Nb", 0.1678, 0.6491, 0.9192], ["O", 0.815, 0.7026, 0.4724], ["O", 0.6243, 0.1257, 0.4373], ["N", 0.064, 0.4782, 0.9008], ["O", 0.5826, 0.1683, 0.8965], ["O", 0.3488, 0.5247, 0.4586], ["O", 0.6897, 0.7469, 0.7074], ["O", 0.7088, 0.0646, 0.5162], ["Nb", 0.6732, 0.2385, 0.8588], ["Nb", 0.0192, 0.4598, 0.9507], ["O", 0.0882, 0.0589, 0.702], ["O", 0.883, 0.5582, 0.8428], ["O", 0.3175, 0.5374, 0.6371], ["Nb", 0.2144, 0.5653, 0.6004], ["Nb", 0.7184, 0.0341, 0.6248], ["O", 0.796, 0.8099, 0.5474], ["O", 0.4382, 0.6999, 0.8318], ["O", 0.7551, 0.5318, 0.7189], ["O", 0.3918, 0.867, 0.4454], ["O", 0.3242, 0.2837, 0.4696], ["N", 0.1994, 0.8769, 0.7423], ["O", 0.8284, 0.6603, 0.7762], ["O", 0.769, 0.8754, 0.8035], ["Nb", 0.7146, 0.9758, 0.8385], ["O", 0.0162, 0.2875, 0.8525], ["O", 0.9021, 0.3757, 0.9789], ["O", 0.1199, 0.1871, 0.4526], ["Nb", 0.259, 0.0049, 0.7692], ["O", 0.0731, 0.6036, 0.7523], ["O", 0.7155, 0.9262, 0.659], ["O", 0.2442, 0.6414, 0.8689], ["Nb", 0.8862, 0.1106, 0.9102], ["O", 0.6474, 0.5664, 0.8251], ["O", 0.6033, 0.6138, 0.4479], ["N", 0.03, 0.6976, 0.8967], ["Nb", 0.4003, 0.298, 0.8174], ["Nb", 0.4722, 0.5417, 0.9461], ["Nb", 0.4311, 0.3485, 0.4973], ["O", 0.5674, 0.0946, 0.6465], ["N", 0.5696, 0.9369, 0.839], ["Nb", 0.1426, 0.9172, 0.6927], ["O", 0.9635, 0.0494, 0.871], ["O", 0.1163, 0.1312, 0.6279], ["Nb", 0.1977, 0.1393, 0.6728], ["Nb", 0.4325, 0.9912, 0.8456], ["O", 0.7892, 0.2193, 0.8984], ["O", 0.1163, 0.3493, 0.9642], ["O", 0.4842, 0.6734, 0.6671], ["O", 0.1345, 0.1244, 0.9837], ["O", 0.4018, 0.7118, 0.5021], ["O", 0.9107, 0.7348, 0.6079], ["O", 0.3495, 0.4095, 0.6979], ["Nb", 0.005, 0.7385, 0.6497], ["Nb", 0.0891, 0.9873, 0.8446], ["Nb", 0.1892, 0.7077, 0.7406], ["N", 0.0941, 0.596, 0.9692], ["O", 0.4113, 0.1392, 0.8299], ["O", 0.1674, 0.0682, 0.8103], ["Nb", 0.1235, 0.3715, 0.8632], ["O", 0.5082, 0.9124, 0.701], ["Nb", 0.6363, 0.8125, 0.5677], ["Hf", 0.0263, 0.0172, 0.6021], ["Nb", 0.4706, 0.8503, 0.4945], ["O", 0.2009, 0.2642, 0.6992], ["O", 0.9619, 0.6153, 0.5403], ["O", 0.3936, 0.2921, 0.767], ["O", 0.2027, 0.7008, 0.4739], ["O", 0.4874, 0.5332, 0.8918], ["O", 0.3179, 0.1045, 0.9472], ["O", 0.87, 0.5415, 0.9371], ["O", 0.0385, 0.0043, 0.4778], ["Nb", 0.7641, 0.47, 0.8064], ["O", 0.0672, 0.0675, 0.5458], ["O", 0.2961, 0.5567, 0.939], ["Nb", 0.3946, 0.5641, 0.6849], ["O", 0.5441, 0.3106, 0.8414], ["O", 0.4817, 0.892, 0.6307], ["Nb", 0.1698, 0.1542, 0.9303], ["O", 0.1119, 0.6566, 0.6241], ["O", 0.3788, 0.4635, 0.528], ["O", 0.3528, 0.9089, 0.9753], ["O", 0.7765, 0.9586, 0.8863], ["O", 0.0019, 0.1804, 0.9325], ["O", 0.434, 0.0188, 0.9001], ["O", 0.031, 0.8954, 0.6468], ["Nb", 0.4882, 0.1363, 0.9356], ["O", 0.1977, 0.2726, 0.9002], ["O", 0.9171, 0.8154, 0.7383], ["O", 0.105, 0.4883, 0.8231], ["O", 0.5105, 0.232, 0.5191], ["O", 0.1114, 0.7517, 0.6919], ["Nb", 0.2854, 0.7517, 0.8383], ["N", 0.2589, 0.9711, 0.6671], ["O", 0.6399, 0.7519, 0.6124], ["O", 0.2642, 0.3277, 0.8352], ["O", 0.2434, 0.7072, 0.7913], ["O", 0.6326, 0.6786, 0.5375], ["N", 0.7108, 0.1281, 0.8271], ["O", 0.5375, 0.3216, 0.6173], ["O", 0.3514, 0.8646, 0.8721], ["O", 0.7941, 0.7298, 0.8969], ["O", 0.412, 0.4585, 0.9882], ["O", 0.2397, 0.9139, 0.5149], ["O", 0.5289, 0.3968, 0.4639], ["O", 0.5783, 0.084, 0.9716], ["O", 0.7613, 0.3651, 0.8421], ["O", 0.0144, 0.794, 0.5075], ["Nb", 0.8253, 0.3777, 0.4912], ["O", 0.6038, 0.8065, 0.4802], ["O", 0.1203, 0.455, 0.5816], ["Nb", 0.8022, 0.8537, 0.9298], ["O", 0.9093, 0.6663, 0.6801], ["N", 0.1686, 0.0267, 0.8997], ["O", 0.9002, 0.3797, 0.5379], ["O", 0.044, 0.8728, 0.5706], ["O", 0.7013, 0.3738, 0.6749], ["O", 0.5248, 0.5145, 0.7137], ["O", 0.7129, 0.2716, 0.4822], ["Nb", 0.3745, 0.2672, 0.7131], ["O", 0.6703, 0.9649, 0.5824], ["N", 0.1537, 0.5244, 0.5083], ["O", 0.2695, 0.6353, 0.5618], ["O", 0.6835, 0.8589, 0.958], ["O", 0.8348, 0.0199, 0.9493], ["Hf", 0.436, 0.0012, 0.6649], ["O", 0.844, 0.3786, 0.4367], ["O", 0.0261, 0.6411, 0.4321], ["Nb", 0.9049, 0.813, 0.7876], ["O", 0.9016, 0.4539, 0.7817], ["Hf", 0.0475, 0.6396, 0.4843], ["O", 0.4822, 0.6855, 0.9573], ["Nb", 0.9308, 0.755, 0.5565], ["Nb", 0.6297, 0.408, 0.7179], ["Nb", 0.5017, 0.5651, 0.8417], ["O", 0.9697, 0.4737, 0.4817], ["Nb", 0.806, 0.669, 0.7221], ["O", 0.6157, 0.4977, 0.9563], ["Hf", 0.5825, 0.809, 0.6658], ["O", 0.3596, 0.1663, 0.6679], ["O", 0.3576, 0.9287, 0.8033], ["O", 0.2205, 0.7864, 0.93], ["N", 0.3124, 0.1045, 0.7382], ["O", 0.5013, 0.0138, 0.4824], ["Nb", 0.6833, 0.6466, 0.4888], ["N", 0.3024, 0.6418, 0.7167], ["N", 0.533, 0.2807, 0.7043], ["O", 0.4248, 0.4664, 0.8152], ["O", 0.464, 0.2774, 0.9499], ["O", 0.0046, 0.7167, 0.8119]]}, "structure_after_r2scan": {"lattice_angstrom": [[12.219, 0.0, 0.0], [0.0, 12.219, 0.0], [0.0, 0.0, 36.246]], "sites_fractional": [["In", 0.9581, 0.9599, 0.4257], ["In", 0.2422, 0.2469, 0.4225], ["In", 0.9711, 0.4769, 0.4182], ["In", 0.2689, 0.761, 0.4262], ["In", 0.5016, 1.0, 0.4198], ["In", 0.7279, 0.2511, 0.4184], ["In", 0.4966, 0.4997, 0.4211], ["In", 0.7849, 0.8011, 0.4325], ["As", 0.1234, 0.3744, 0.3792], ["As", 0.3685, 0.1229, 0.38], ["As", 0.1226, 0.8718, 0.3848], ["As", 0.3738, 0.6292, 0.3795], ["As", 0.6151, 0.3781, 0.3749], ["As", 0.8749, 0.1239, 0.3832], ["As", 0.6317, 0.872, 0.3795], ["As", 0.8522, 0.6366, 0.38], ["In", 0.9978, 0.2436, 0.3389], ["In", 0.2421, 0.9939, 0.3392], ["In", 0.998, 0.7444, 0.3406], ["In", 0.2503, 0.5026, 0.3382], ["In", 0.4952, 0.2451, 0.3368], ["In", 0.7527, 0.002, 0.3387], ["In", 0.5029, 0.7504, 0.3384], ["In", 0.7496, 0.5003, 0.337], ["As", 0.125, 0.125, 0.295], ["As", 0.375, 0.375, 0.295], ["As", 0.125, 0.625, 0.295], ["As", 0.375, 0.875, 0.295], ["As", 0.625, 0.125, 0.295], ["As", 0.875, 0.375, 0.295], ["As", 0.625, 0.625, 0.295], ["As", 0.875, 0.875, 0.295], ["In", 0.0, 0.0, 0.2528], ["In", 0.25, 0.25, 0.2528], ["In", 0.0, 0.5, 0.2528], ["In", 0.25, 0.75, 0.2528], ["In", 0.5, 0.0, 0.2528], ["In", 0.75, 0.25, 0.2528], ["In", 0.5, 0.5, 0.2528], ["In", 0.75, 0.75, 0.2528], ["As", 0.125, 0.375, 0.2107], ["As", 0.375, 0.125, 0.2107], ["As", 0.125, 0.875, 0.2107], ["As", 0.375, 0.625, 0.2107], ["As", 0.625, 0.375, 0.2107], ["As", 0.875, 0.125, 0.2107], ["As", 0.625, 0.875, 0.2107], ["As", 0.875, 0.625, 0.2107], ["In", 0.0, 0.25, 0.1686], ["In", 0.25, 0.0, 0.1686], ["In", 0.0, 0.75, 0.1686], ["In", 0.25, 0.5, 0.1686], ["In", 0.5, 0.25, 0.1686], ["In", 0.75, 0.0, 0.1686], ["In", 0.5, 0.75, 0.1686], ["In", 0.75, 0.5, 0.1686], ["As", 0.125, 0.125, 0.1264], ["As", 0.375, 0.375, 0.1264], ["As", 0.125, 0.625, 0.1264], ["As", 0.375, 0.875, 0.1264], ["As", 0.625, 0.125, 0.1264], ["As", 0.875, 0.375, 0.1264], ["As", 0.625, 0.625, 0.1264], ["As", 0.875, 0.875, 0.1264], ["In", 0.9976, 0.9981, 0.0814], ["In", 0.2509, 0.2503, 0.0863], ["In", 0.9986, 0.4997, 0.0832], ["In", 0.2458, 0.753, 0.0849], ["In", 0.5056, 0.9981, 0.0848], ["In", 0.7552, 0.2451, 0.0826], ["In", 0.4995, 0.5053, 0.0822], ["In", 0.7515, 0.7455, 0.0823], ["As", 0.131, 0.3738, 0.0453], ["As", 0.3923, 0.1424, 0.0454], ["As", 0.1274, 0.8723, 0.0389], ["As", 0.358, 0.6244, 0.0423], ["As", 0.6479, 0.3892, 0.0417], ["As", 0.8719, 0.1187, 0.0365], ["As", 0.6185, 0.8686, 0.0409], ["As", 0.8684, 0.6145, 0.0375], ["In", 0.0224, 0.2381, 0.9991], ["In", 0.2696, 0.0126, 0.0077], ["In", 0.019, 0.7191, 0.9991], ["In", 0.2443, 0.4903, 0.9935], ["In", 0.4921, 0.2979, 0.005], ["In", 0.7306, 0.9957, 0.995], ["In", 0.4591, 0.7728, 0.0021], ["In", 0.7749, 0.4749, 0.9846], ["Nb", 0.6222, 0.121, 0.4906], ["O", 0.1882, 0.8474, 0.8445], ["Nb", 0.915, 0.6113, 0.8893], ["O", 0.695, 0.3702, 0.7733], ["O", 0.7411, 0.4756, 0.5027], ["O", 0.8795, 0.0124, 0.6102], ["O", 0.1152, 0.2799, 0.5252], ["O", 0.7405, 0.1721, 0.6286], ["Nb", 0.0637, 0.4234, 0.5348], ["O", 0.5165, 0.8521, 0.5393], ["O", 0.9238, 0.8002, 0.9595], ["Hf", 0.3177, 0.9197, 0.9218], ["Nb", 0.0995, 0.913, 0.5195], ["Nb", 0.0203, 0.5592, 0.7961], ["Nb", 0.3175, 0.5713, 0.5006], ["O", 0.9235, 0.2072, 0.491], ["O", 0.005, 0.927, 0.8141], ["Nb", 0.057, 0.1565, 0.4985], ["Nb", 0.6145, 0.233, 0.6541], ["Nb", 0.1804, 0.6411, 0.9178], ["O", 0.8282, 0.678, 0.4734], ["O", 0.6285, 0.1178, 0.4353], ["N", 0.0745, 0.4698, 0.8994], ["O", 0.6073, 0.1497, 0.8979], ["O", 0.3554, 0.5007, 0.4577], ["O", 0.7027, 0.7204, 0.7008], ["O", 0.7208, 0.0491, 0.514], ["Nb", 0.6928, 0.2237, 0.8601], ["Nb", 0.0258, 0.4566, 0.9489], ["O", 0.0918, 0.0488, 0.7035], ["O", 0.8969, 0.5565, 0.8393], ["O", 0.334, 0.5119, 0.6366], ["Nb", 0.2377, 0.5527, 0.5995], ["Nb", 0.7217, 0.0164, 0.6241], ["O", 0.8068, 0.7889, 0.5499], ["O", 0.4584, 0.6784, 0.8329], ["O", 0.7661, 0.5051, 0.7218], ["O", 0.4035, 0.8585, 0.4428], ["O", 0.3255, 0.2646, 0.471], ["N", 0.2255, 0.8604, 0.7436], ["O", 0.8617, 0.6789, 0.7649], ["O", 0.7981, 0.8834, 0.7947], ["Nb", 0.7479, 0.964, 0.8356], ["O", 0.0352, 0.2833, 0.8485], ["O", 0.9114, 0.3691, 0.9776], ["O", 0.1208, 0.1759, 0.4537], ["Nb", 0.296, 0.9793, 0.7715], ["O", 0.0971, 0.5848, 0.7508], ["O", 0.7182, 0.9041, 0.6569], ["O", 0.2566, 0.634, 0.8684], ["Nb", 0.9058, 0.0991, 0.9084], ["O", 0.6676, 0.5473, 0.8245], ["O", 0.6149, 0.5907, 0.4475], ["N", 0.0395, 0.6895, 0.8957], ["Nb", 0.4181, 0.2777, 0.8193], ["Nb", 0.4805, 0.5264, 0.9453], ["Nb", 0.4396, 0.3314, 0.4948], ["O", 0.5747, 0.0736, 0.6515], ["N", 0.6043, 0.9198, 0.843], ["Nb", 0.1446, 0.9046, 0.6991], ["O", 0.9969, 0.0649, 0.8686], ["O", 0.117, 0.1172, 0.6285], ["Nb", 0.2017, 0.1198, 0.6726], ["Nb", 0.4634, 0.97, 0.8478], ["O", 0.8106, 0.2106, 0.8993], ["O", 0.1262, 0.3501, 0.9648], ["O", 0.4984, 0.6484, 0.6659], ["O", 0.153, 0.1199, 0.9841], ["O", 0.4216, 0.6945, 0.4944], ["O", 0.933, 0.7089, 0.6085], ["O", 0.3629, 0.3856, 0.7002], ["Nb", 0.0309, 0.7241, 0.6498], ["Nb", 0.1164, 0.983, 0.8448], ["Nb", 0.2127, 0.6885, 0.7406], ["N", 0.101, 0.5889, 0.9685], ["O", 0.4345, 0.1169, 0.8314], ["O", 0.1996, 0.0539, 0.8091], ["Nb", 0.14, 0.3653, 0.8624], ["O", 0.5179, 0.8839, 0.7039], ["Nb", 0.6453, 0.8006, 0.5645], ["Hf", 0.0306, 0.0011, 0.6028], ["Nb", 0.4954, 0.8305, 0.4876], ["O", 0.2145, 0.2335, 0.7058], ["O", 0.9807, 0.5951, 0.5412], ["O", 0.3971, 0.2671, 0.7698], ["O", 0.2139, 0.6882, 0.4747], ["O", 0.4983, 0.5118, 0.8912], ["O", 0.3347, 0.0918, 0.9474], ["O", 0.8781, 0.5362, 0.9353], ["O", 0.0349, 0.9942, 0.4791], ["Nb", 0.7809, 0.4482, 0.8073], ["O", 0.0702, 0.0545, 0.5471], ["O", 0.3013, 0.5453, 0.9378], ["Nb", 0.4122, 0.5377, 0.6842], ["O", 0.5632, 0.2953, 0.8435], ["O", 0.4748, 0.8815, 0.6349], ["Nb", 0.1854, 0.1419, 0.9307], ["O", 0.1433, 0.654, 0.6225], ["O", 0.3967, 0.4491, 0.5258], ["O", 0.3661, 0.8961, 0.9759], ["O", 0.8219, 0.9484, 0.8824], ["O", 0.0159, 0.1664, 0.9355], ["O", 0.4559, 0.0037, 0.9014], ["O", 0.0427, 0.879, 0.6473], ["Nb", 0.5063, 0.1233, 0.936], ["O", 0.2029, 0.2631, 0.9015], ["O", 0.9869, 0.8542, 0.7364], ["O", 0.1214, 0.4832, 0.8225], ["O", 0.5193, 0.2162, 0.5174], ["O", 0.1329, 0.7368, 0.6927], ["Nb", 0.3078, 0.7409, 0.8377], ["N", 0.2588, 0.9607, 0.6709], ["O", 0.6314, 0.7389, 0.6083], ["O", 0.2874, 0.3149, 0.8392], ["O", 0.2672, 0.691, 0.7911], ["O", 0.6366, 0.6673, 0.5332], ["N", 0.7318, 0.1163, 0.8272], ["O", 0.5348, 0.3104, 0.6251], ["O", 0.3793, 0.8464, 0.8744], ["O", 0.8046, 0.7233, 0.8947], ["O", 0.4152, 0.4426, 0.9863], ["O", 0.2385, 0.9047, 0.5123], ["O", 0.5346, 0.3701, 0.4588], ["O", 0.5907, 0.0774, 0.9743], ["O", 0.7863, 0.3499, 0.8445], ["O", 0.0221, 0.7767, 0.5077], ["Nb", 0.8389, 0.3598, 0.4917], ["O", 0.6344, 0.795, 0.4714], ["O", 0.1375, 0.4464, 0.5819], ["Nb", 0.8167, 0.8458, 0.9281], ["O", 0.9323, 0.6499, 0.6802], ["N", 0.1875, 0.0126, 0.9002], ["O", 0.9123, 0.3708, 0.5383], ["O", 0.0491, 0.8577, 0.5708], ["O", 0.7169, 0.3405, 0.6788], ["O", 0.5416, 0.4861, 0.7127], ["O", 0.7227, 0.2565, 0.4806], ["Nb", 0.3812, 0.2427, 0.7153], ["O", 0.6711, 0.9518, 0.5812], ["N", 0.1668, 0.5105, 0.5077], ["O", 0.2984, 0.617, 0.5604], ["O", 0.6948, 0.8548, 0.9551], ["O", 0.8468, 0.0099, 0.9475], ["Hf", 0.4393, 0.9859, 0.6725], ["O", 0.8483, 0.371, 0.437], ["O", 0.045, 0.6244, 0.4306], ["Nb", 0.9385, 0.8195, 0.7812], ["O", 0.9132, 0.4545, 0.7795], ["Hf", 0.0592, 0.6252, 0.4835], ["O", 0.4895, 0.6697, 0.9569], ["Nb", 0.9437, 0.7344, 0.5576], ["Nb", 0.6429, 0.3778, 0.721], ["Nb", 0.5201, 0.5436, 0.8413], ["O", 0.9783, 0.4607, 0.4814], ["Nb", 0.8158, 0.6409, 0.7165], ["O", 0.6228, 0.4842, 0.9566], ["Hf", 0.5837, 0.7918, 0.6644], ["O", 0.3657, 0.1501, 0.669], ["O", 0.389, 0.8976, 0.8063], ["O", 0.2313, 0.7771, 0.9302], ["N", 0.3584, 0.0685, 0.739], ["O", 0.5179, 0.9967, 0.4792], ["Nb", 0.6964, 0.6177, 0.4886], ["N", 0.3233, 0.6185, 0.7167], ["N", 0.5444, 0.2556, 0.708], ["O", 0.4463, 0.4458, 0.8136], ["O", 0.4793, 0.2657, 0.948], ["O", 0.0281, 0.713, 0.8069]]}, "definitions": "The barrier for holes is the channel's valence edge less the insulator's, and that for electrons is the insulator's conduction edge less the channel's. By our own rule, the glass's valence edge passes over one filled level for every 20 anions, which in oxides usually puts it 0.2 to 0.7 eV under the highest, and with nitrogen can put it further. Its conduction edge passes over up to as many empty levels that are spread over fewer than ten atoms.", "run_times": ["r²SCAN and HSE06 on the channel's crystal in our DFT code (8 atoms): 52 s on 16 vCPUs (AMD EPYC).", "melt, quench and vibrations of the glass with PET-MAD, 6 runs (100 atoms): 1,738 to 2,160 s each on 4 vCPUs (AMD EPYC).", "r²SCAN relaxation of the glass in our DFT code, 6 runs (100 atoms): 207 to 495 s each on 16 vCPUs (AMD EPYC, Intel Xeon).", "levels of the glass in our DFT code, once with HSE06 and twice with dielectric-dependent PBE0, 6 runs (100 atoms): 319 to 639 s each on 16 vCPUs (AMD EPYC, Intel Xeon).", "melt and quench of the insulator on the channel with PET-MAD, 10 runs (256 atoms): 662 to 1,524 s each on 16 vCPUs (AMD EPYC, Intel Xeon).", "r²SCAN relaxation of the stack in our DFT code, 10 runs (256 atoms): 535 to 1,210 s each on 16 vCPUs (AMD EPYC, Intel Xeon)."]}